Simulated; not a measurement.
{"formula": "PdGaTeO6", "space_group": "C2/c", "property": "orbital make-up of the electronic states", "method": {"name": "r²SCAN, with Löwdin's projections of the states", "program": "our DFT code", "known_error": "In our tests on 61 crystals, our DFT code and VASP agreed within 0.05 eV on a centre and 1 point on a share nine times in ten, but another choice of orbitals often changes a share by 10 to 60% of itself, and typically moves a centre by 0.1 eV, or by 0.3 for an early metal's d and 0.7 for a metal's p."}, "notes": ["Our DFT code projects the states on free atoms' orbitals, made orthogonal by Löwdin's method, and our own script averages over energy, so counts and shares are approximate.", "A shell's centre is the mean energy of the middle 80% of its filled states, over all its element's atoms, and its marks are the means around their 10% and 90% points. Its count includes its share of the bonds, so a formally empty shell has one too.", "What a shell has below the lowest energy that is counted, as in the 2s bands of N, O and F, is left out, so its count can be short.", "Energies are from the valence-band top, and states are counted down to −12 eV, or −17 for Ga 4s and Te 5s. A shell may have gaps between its marks, so its centre is a mean and needn't be a level. Weight in a distant band can pull a mark far out, and the centre too.", "The shares of the highest filled and the lowest empty state are means over any states that are degenerate with them. Those within 0.3 eV can differ, since a flatter band nearby can outweigh that state.", "The rest of the states lies in shells that aren't named, such as most elements' outer s, or in no orbital, as between the atoms. Most metals' empty p shells aren't projected on, so their neighbours' counts and shares take in part of that weight.", "These states are calculated without spin–orbit coupling, which would split Te 5p.", "The remaining notes are on the crystal's structure and ground state.", "r²SCAN can choose the wrong magnetic order, or give one to a crystal that really has none."], "caution": "The crystal's structure or ground state is in some doubt; see the notes after the results.", "structure": {"cell": {"a": 5.066, "b": 8.827, "c": 8.839, "beta": 91.9}, "sites": [["Pd", "4a", 0, 0, 0], ["Ga", "4e", 0, 0.3452, 0.25], ["Te", "4e", 0, 0.6792, 0.25], ["O", "8f", 0.1503, 0.4872, 0.8695], ["O", "8f", 0.1743, 0.1639, 0.8715], ["O", "8f", 0.189, 0.1888, 0.3639]], "relaxed_in": "r²SCAN", "starting_structure": "a calculated one from the Alexandria database"}, "values": {"filled_shells": {"Pd 4d": {"electrons_per_atom": 8.1, "centre_eV": -3.11, "lower_mark_eV": -6.0, "upper_mark_eV": -0.9}, "Ga 4s": {"electrons_per_atom": 0.5, "centre_eV": -6.88, "lower_mark_eV": -8.8, "upper_mark_eV": -4.6}, "Ga 4p": {"electrons_per_atom": 0.7, "centre_eV": -4.83, "lower_mark_eV": -6.9, "upper_mark_eV": -2.5}, "Te 5s": {"electrons_per_atom": 0.7, "centre_eV": -10.47, "lower_mark_eV": -10.7, "upper_mark_eV": -8.0}, "Te 5p": {"electrons_per_atom": 1.3, "centre_eV": -6.27, "lower_mark_eV": -7.4, "upper_mark_eV": -3.4}, "O 2p": {"electrons_per_atom": 4.9, "centre_eV": -3.63, "lower_mark_eV": -7.0, "upper_mark_eV": -1.2}}, "shares_within_0.3_eV_of_the_valence_band_top_percent": {"O 2p": 53, "Pd 4d": 39, "Te 5p": 1, "the rest": 7}, "shares_within_0.3_eV_of_the_conduction_band_bottom_percent": {"Pd 4d": 46, "O 2p": 41, "Te 5p": 1, "Te 5s": 1, "Ga 4p": 1, "the rest": 10}, "shares_of_the_highest_filled_state_percent": {"O 2p": 53, "Pd 4d": 41, "the rest": 6}, "shares_of_the_lowest_empty_state_percent": {"Pd 4d": 47, "O 2p": 38, "Te 5p": 2, "Te 5s": 1, "the rest": 11}, "other_spins_edge_below_the_valence_band_top_eV": 0.38, "other_spins_edge_above_the_conduction_band_bottom_eV": 0.21, "top_and_bottom_have_opposite_spins": false}, "ground_state": {"method": "r²SCAN", "program": "our DFT code", "energy_above_hull_meV_per_atom": 85, "magnetic_order": "ferromagnetic", "kind_of_order_is_decided_in_this_method": false}, "notes_on_the_results": {"notes": ["The remaining notes are on the crystal's structure and ground state.", "The crystal's relaxation began in space group P-31c with 18 atoms in the primitive cell, and didn't keep that symmetry.", "The magnetic order is undecided, since the lowest states are too close to rank with confidence.", "The gap depends on the order: in r²SCAN and on the same k-points, another state, with opposed spins and no net moment, has a gap that is 0.27 eV wider.", "Without a U, the gap in r²SCAN of a compound with moments on an open d shell can be several times too narrow."]}, "run_times": {"this_property": ["Our DFT code, r²SCAN single point with density of states (36 atoms, 96 k-points, 539-point k-mesh for the density of states, spin-polarised): 2.9 min on 16 vCPUs (AMD EPYC)."]}}